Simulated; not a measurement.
{"formula": "CdGa4P4S", "space_group": "R3m", "property": "point defect", "of": {"defect": "Cd vacancy"}, "method": {"name": "DD-RSH-CAM supercell at one k-point, with the atoms held where r²SCAN left them after a search in PBEsol, and corrected for its size", "program": "VASP 6.6.1, with our DFT code for the band gap and the permittivities, and pydefect 0.10.1 for the correction", "known_error": "This sort of defect wasn't checked systematically, but donors' levels deeper than 0.1 eV were 0.4 eV from measured ones on average, and anion vacancies' 0.2 eV."}, "notes": ["Charges from +2 to −2 were calculated, in a supercell of 70 atoms whose images lie 10.3 Å apart. There, at one mean-value k-point, away from Γ, VASP relaxed 22 defect structures with PBEsol, and then, with r²SCAN, the best at each charge that the defect held. A relaxation stops, often at its first step in the second functional, once it is predicted to gain under 4 meV more in the first or 8 meV in the second, and that gain is counted. One that runs out of steps may have up to 50 meV left. The size correction (after Kumagai and Oba) uses a static permittivity of 11.1 to 11.2 by axis.", "The remaining notes are on the crystal's structure and ground state.", "The gap in r²SCAN is typically 20 to 30% too narrow, by our tests."], "caution": "Some of these results are doubtful; see the notes after them.", "structure": {"cell": {"a": 3.885, "c": 48.454}, "sites": [["Cd", "3a", 0, 0, 0], ["Ga", "3a", 0, 0, 0.1969], ["Ga", "3a", 0, 0, 0.4007], ["Ga", "3a", 0, 0, 0.5947], ["Ga", "3a", 0, 0, 0.7988], ["P", "3a", 0, 0, 0.0516], ["P", "3a", 0, 0, 0.2459], ["P", "3a", 0, 0, 0.4497], ["P", "3a", 0, 0, 0.8478], ["S", "3a", 0, 0, 0.6421]], "relaxed_in": "r²SCAN", "starting_structure": "a calculated one, made by putting other elements into a structure from the Materials Project or the Crystallography Open Database and relaxing it with the learned potential PET-OMat"}, "values": {"host_band_gap_eV": 2.51, "stable_charges": [2, -1, -2], "further_charges_may_be_stable": true, "transition_levels": [{"charges": "+2/-1", "above_valence_band_eV": 0.15, "below_conduction_band_eV": 2.36}, {"charges": "-1/-2", "above_valence_band_eV": 0.97, "below_conduction_band_eV": 1.54}]}, "ground_state": {"method": "r²SCAN", "program": "our DFT code", "energy_above_hull_meV_per_atom": 21, "magnetic_order": "none"}, "notes_on_the_results": {"notes": ["VASP then ran DD-RSH-CAM on five of the defect's structures and on the perfect cell, with the atoms held. Those are the states that were stable in r²SCAN or might become so. The valence-band top is the perfect cell's highest level, moved by r²SCAN's step from its k-point to the true top, and the gap of 2.5 eV is DD-RSH-CAM's by our DFT code. DD-RSH-CAM's share of exact exchange falls from 100% at short range to 12% at long range, which is the inverse of the crystal's electronic permittivity, and is half way between at 0.4 Å.", "A hybrid can put a charge's structures and spins in another order than r²SCAN does, and tends to favour bonds between anions. So any other one that r²SCAN had relaxed was to be repeated too, if by r²SCAN's differences of energy it would come within 0.2 eV of being stable in DD-RSH-CAM, within 0.5 eV at a charge that DD-RSH-CAM hadn't yet run, or within 0.8 eV where it has more such bonds than r²SCAN's choice. That added three runs, at a charge of +2. By those, the charge of +2 comes out stable too.", "As the Fermi level rises through the gap, the defect's charge goes from +2 to −1, then −2. (+2/−1) lies 0.15 eV above the valence-band top and 2.36 eV below the conduction-band bottom. It takes more than one electron at once, but there the charge +1 lies 0.05 eV higher and 0 lies 0.01 eV higher, so near that a negative U isn't shown. (−1/−2) lies 0.97 eV above the valence-band top and 1.54 eV below the conduction-band bottom.", "Counting from the valence-band top, the study from r²SCAN's energies, in HSE06's gap of 2.4 eV, has (0/−1) not settled; (−1/−2) at 0.80 eV. That puts (−1/−2) 1.56 eV below HSE06's conduction-band bottom. That study's energy at a charge of −1 isn't plain r²SCAN's, whose self-interaction tends to spread a carrier. The trapped hole's energy is taken from its orbital, as calculated in the same structure without that carrier.", "At a charge of −2, its nearest P (at first 2.50 Å away) moves about 0.2 Å inwards, and its 3 nearest S (at first 2.54 Å away) move about 0.25 Å inwards. At a charge of −1, with one unpaired electron and 70% of the atoms' spin on one P, its nearest P (at first 2.50 Å away) moves about 0.2 Å outwards, and its 3 nearest S (at first 2.54 Å away) move about 0.25 Å inwards. At a charge of +2, one P atom nearby moves 2.9 Å, into the empty site, and then has 3 S at 2.14 Å.", "With self-interaction taken out, the study in r²SCAN traps a hole 0.80 eV from the valence-band top, at a charge of −1. Methods can differ by half an eV or more on such a carrier, even on one structure.", "At a charge of 0 or above, the vacancy's holes can bond the anions around it in many ways. So further starting structures brought those anions together, or moved one towards the empty site. The most promising new structures, if any, were also relaxed in r²SCAN, and count where it finds them clearly lower. A still lower one isn't ruled out. That near the valence-band top, and at so high a charge, (+2/−1) may not lie in the gap at all, given the error of the correction for the cell's size.", "At a charge of +2 it has in effect become P on Cd's site beside a vacancy of P. No barrier to that change was calculated, so a plain vacancy may persist, with other levels. Only the nearest neighbours are listed, so longer bonds may be left out."]}, "run_times": {"this_property": ["Our DFT code, r²SCAN DFPT permittivity and Born charges with their ground state (10 atoms, 100 k-points, 675-point k-mesh for the density and further k-points of its own for the field's response): 45 s on 16 vCPUs (AMD EPYC).", "Our DFT code, RPA@r²SCAN dielectric matrix at one q-point with its ground state (10 atoms, 4 k-points, 881 empty bands, 150 eV screening cutoff): 15 s on 16 vCPUs (Intel Xeon).", "Our DFT code, DD-RSH-CAM single point (10 atoms, 49 k-points): 33 s on 16 vCPUs (Intel Xeon).", "Our DFT code, DD-RSH-CAM's screened stand-in single point with band energies (10 atoms, 49 k-points, bands at 1 k-point): 45 s on 16 vCPUs (AMD EPYC).", "Our DFT code, r²SCAN single point (10 atoms, 49 k-points): 6 s on 4 vCPUs (Intel Xeon Platinum 8375C).", "Our DFT code, HSE06 single point with band energies (10 atoms, 49 k-points, bands at 1 k-point): 39 s on 16 vCPUs (AMD EPYC).", "Our DFT code, r²SCAN single point with band energies (10 atoms, 121 k-points, bands at 4 k-points): 23 s on 4 vCPUs (Intel Xeon Platinum 8259CL).", "Our DFT code, r²SCAN DFPT Γ-point phonons, permittivity and Born charges with their ground state (10 atoms, 100 k-points, 675-point k-mesh for the density and further k-points of its own for the field's response): 76 s on 16 vCPUs (Intel Xeon).", "pydefect, finite-size charge corrections, 31 runs: 2 to 4 s each on 4 vCPUs (AMD EPYC), summing to 83 s.", "Its runs, timed or not, include those on the perfect crystal, and the semilocal search for the defect's structures."]}}